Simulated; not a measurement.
{"formula": "Ti4Ru5Ga", "space_group": "P4/mmm", "property": "optical response and colour of a metal", "method": {"name": "r²SCAN", "program": "dft", "known_error": "In our tests on 21 metals, its reflectance near 633 nm missed the measured one by 4 percentage points in the median, but by 19 to 28 in copper, TiN and AuAl₂, and in an earlier test by 38 in VN."}, "notes": ["The spectrum is that of independent particles, without local fields or spin–orbit coupling. The free electrons' damping isn't calculated, but taken as 0.1 eV. The transitions between bands are smeared by 0.1 eV, and their lifetimes, which would smooth peaks and dips, are left out.", "A reflectance is a flat surface's at normal incidence, and the colour is that of its mirror reflection in daylight. They and ε are means over polarisations. The film is free-standing and has that mean ε, and the sunlight is AM1.5G. The sphere is far smaller than the wavelength, and a value for a range is a mean over photon energy.", "The lowest plasmon is taken as the first energy at which ε₁ rises through zero with an ε₂ under 2, or under 5 if that zero is sharp. The strongest peak of energy loss can lie far higher. Over 8 eV ε₁ often grazes zero, so the plasmon can be many eV wide, and another zero could have counted. Its energy hasn't been tested against measurement."], "structure": {"cell": {"a": 3.064, "c": 15.16}, "sites": [["Ti", "2g", 0, 0, 0.1022], ["Ti", "2g", 0, 0, 0.3064], ["Ru", "1c", 0.5, 0.5, 0], ["Ru", "2h", 0.5, 0.5, 0.2009], ["Ru", "2h", 0.5, 0.5, 0.4012], ["Ga", "1b", 0, 0, 0.5]], "relaxed_in": "r²SCAN", "starting_structure": "a calculated one from the Open Quantum Materials Database"}, "values": {"unscreened_plasma_energy_of_free_electrons_eV": 4.09, "least_unscreened_plasma_energy_over_polarisations_eV": 2.87, "polarisation_of_plasmon_and_onset": "across c", "lowest_plasmon_eV": 11.95, "interband_onset_eV": null, "reflectance_percent": {"450 nm": 61, "550 nm": 58, "633 nm": 57, "650 nm": 56}, "permittivity_at_633_nm": {"ε1": 25, "ε2": 32}, "interband_ε2": {"0.5 eV": 22, "0.75 eV": 13, "1 eV": 7.1, "1.25 eV": 12, "1.5 eV": 23, "2 eV": 33, "3 eV": 30, "5 eV": 14}, "colour_CIELAB": {"L*": 81, "a*": -1, "b*": -2, "C*": 2}, "sunlight_absorbed_by_an_opaque_piece_percent": 44, "daylight_through_a_10_nm_film_percent": 11, "width_of_hyperbolic_range_eV": 0.0, "absorption_of_a_small_sphere_in_water_um2_per_um3": {"400 to 700 nm": 6.4, "700 to 1350 nm": 2.3}, "mean_interband_ε2_from_800_to_2500_nm": 14}, "ground_state": {"method": "r²SCAN", "program": "dft", "energy_above_hull_meV_per_atom": 12, "magnetic_order": "none"}, "notes_on_the_results": {"notes": ["The free electrons' plasma energy is 4.09 eV (4.6 across c and 2.9 along c). The plasmon is given for light polarised across c, where the crystal conducts best. That polarisation's ε₁ first rises through zero at 0.87 eV, but with an ε₂ of 7.4 that is too damped to count as a plasmon. The lowest zero that is sharp, or has little loss, is the plasmon at 11.95 eV.", "Up to 8 eV, the mean ε₂ of the transitions between bands has a local peak of 38 at 2.5 eV. For light polarised across c, the ε₂ of the transitions between bands is already over 1 at 0.3 eV, the lowest energy that is looked at, so no onset is given. A clear window, in which it stays under 1 just above the plasmon, is looked for only where the plasmon lies under 5 eV.", "Between 0.5 and 5 eV, a small sphere of it in water absorbs with its most prominent peak at 0.84 eV, where its cross-section for each volume is 8.6 μm² per μm³ and ε is −2.8 + 7.9i for the polarisation that absorbs most. By 5 eV that cross-section has risen further, to 34. The sphere's plasmon needs ε₁ near −3.5 and a small ε₂.", "From 3.03 eV to 3.44 eV, ε₁ is negative for one polarisation and positive for another, and that is the widest of several such stretches. But to count as hyperbolic it has to be larger in size than ε₂ in both, and no such range is 0.05 eV wide. Within that stretch it comes nearest at 3.24 eV, where ε is 1.3 + 26i across c and −1.7 + 28i along c."]}, "run_times": {"this_property": ["r²SCAN single point with independent-particle optics (10 atoms, 392 k-points, 162 bands, k·p interpolation between the k-points): 2.0 min on 4 vCPUs (AMD EPYC)."]}}